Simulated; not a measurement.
{"formula": "YbPb2P2", "space_group": "R-3m", "property": "orbital make-up of the electronic states", "method": {"name": "r²SCAN+rVV10, with Löwdin's projections of the states", "program": "our DFT code", "known_error": "In our tests on 61 crystals, our DFT code and VASP agreed within 0.05 eV on a centre and 1 point on a share nine times in ten, but another choice of orbitals often changes a share by 10 to 60% of itself, and typically moves a centre by 0.1 eV, or by 0.3 for an early metal's d and 0.7 for a metal's p."}, "notes": ["Our DFT code projects the states on free atoms' orbitals, made orthogonal by Löwdin's method, and our own script averages over energy, so counts and shares are approximate.", "A shell's centre is the mean energy of the middle 80% of its filled states, over all its element's atoms, and its marks are the means around their 10% and 90% points. Its count includes its share of the bonds, so a formally empty shell has one too.", "Energies are from the Fermi level, and states are counted down to −12 eV, or −17 for Yb 5d, Pb 6s, Pb 6p and P 3p. A shell may have gaps between its marks, so its centre is a mean and needn't be a level. Weight in a distant band can pull a mark far out, and the centre too.", "Densities of states are of both spins, and are converged to about 5%, except beside narrow peaks and in dips. Those at the Fermi level are averaged over about 0.1 eV, so beside a steep edge they take in its tail.", "The rest of the states lies in shells that aren't named, such as most elements' outer s, or in no orbital, as between the atoms. Most metals' empty p shells aren't projected on, so their neighbours' counts and shares take in part of that weight.", "The d shell of Yb is wide enough to take in part of the neighbours' states, so its weight in the filled states and at the Fermi level can be too high.", "These states are calculated without spin–orbit coupling, which would split Pb 6p and Yb 4f.", "The remaining notes are on the crystal's structure and ground state.", "r²SCAN binds trivalent Yb too weakly, by about 0.6 eV for each Yb atom beyond its usual error, and divalent YbCl₂ by 0.4, in our tests against measurement."], "caution": "The crystal's structure or ground state is in some doubt; see the notes after the results.", "values": {"filled_shells": {"Yb 5d": {"electrons_per_atom": 1.8, "centre_eV": null, "lower_mark_eV": null, "upper_mark_eV": -1.9}, "Yb 4f": {"electrons_per_atom": 13.8, "centre_eV": -0.4, "lower_mark_eV": -0.5, "upper_mark_eV": -0.3}, "Pb 6s": {"electrons_per_atom": 1.8, "centre_eV": -8.64, "lower_mark_eV": -12.1, "upper_mark_eV": -3.0}, "Pb 6p": {"electrons_per_atom": 1.9, "centre_eV": null, "lower_mark_eV": null, "upper_mark_eV": -1.9}, "P 3p": {"electrons_per_atom": 3.7, "centre_eV": -3.42, "lower_mark_eV": -6.5, "upper_mark_eV": -2.0}}, "states_at_the_fermi_level_per_eV_per_atom": 0.14, "mean_states_per_eV_per_atom_in_ranges_from_the_fermi_level": {"−1.5 to 0 eV": 1.91, "−0.3 to 0 eV": null, "0 to 0.3 eV": 0.18, "0 to 1.5 eV": 0.56}, "shares_at_the_fermi_level_percent": {"Yb 4f": 40, "P 3p": 21, "Pb 6p": 19, "Pb 6s": 6, "Yb 5d": 3, "the rest": 11}, "states_at_the_fermi_level_per_eV_per_atom_of_its_element": {"Yb 5d": 0.024, "Yb 4f": 0.29, "Pb 6s": 0.02, "Pb 6p": 0.067, "P 3p": 0.075}}, "structure": {"cell": {"a": 4.068, "c": 27.51}, "sites": [["Yb", "3a", 0, 0, 0], ["Pb", "6c", 0, 0, 0.2211], ["P", "6c", 0, 0, 0.3921]], "relaxed_in": "r²SCAN+rVV10", "starting_structure": "a calculated one from the Alexandria database"}, "ground_state": {"method": "r²SCAN+rVV10", "program": "our DFT code", "energy_above_hull_meV_per_atom": 0, "magnetic_order": "none"}, "notes_on_the_results": {"notes": ["Part of Yb 5d lies far down, among the s bands, which pull its lower mark down to −11.8 eV, and can pull its centre too, which comes out at −5.64 eV, so neither is given as a value.", "Part of Pb 6p lies far down, among the s bands, which pull its lower mark down to −10.3 eV, and can pull its centre too, which comes out at −4.16 eV, so neither is given as a value.", "No mean is given from −0.3 to 0 eV, since so many states lie near the range's far end that the table's steps of 0.05 eV, with a slight error in the Fermi level, could change it by over a tenth.", "Within 1.5 eV of the Fermi level the density of states, per eV and atom and averaged over about 0.1 eV, is highest (12.69) at −0.40 eV. It stays above half of that from −0.47 to −0.28 eV. Within 1.5 eV of the Fermi level it is lowest (0.012) at −0.75 eV.", "The remaining notes are on the crystal's structure and ground state.", "r²SCAN puts ytterbium's filled 4f states too high, which often closes a gap. In that functional the crystal's electrons nearly fill whole bands, so the real one may well be a semiconductor.", "Spin–orbit coupling takes the ground state's density of states at the Fermi level from 0.14 to 0.32 per eV per atom. The coupling's change in the states at the Fermi level is only rough, above all near a band's edge, since its tetrahedra aren't corrected for the bands' curvature."]}, "run_times": {"this_property": ["Our DFT code, r²SCAN+rVV10 single point with density of states (5 atoms, 10×10×10 k-mesh, 19×19×19 k-mesh for the density of states): 17 s on 16 vCPUs (AMD EPYC)."]}}